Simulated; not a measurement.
{"formula": "HfZrNiRh", "space_group": "F-43m", "property": "orbital make-up of the electronic states", "method": {"name": "r²SCAN, with Löwdin's projections of the states", "program": "our DFT code", "known_error": "In our tests on 61 crystals, our DFT code and VASP agreed within 0.05 eV on a centre and 1 point on a share nine times in ten, but another choice of orbitals often changes a share by 10 to 60% of itself, and typically moves a centre by 0.1 eV, or by 0.3 for an early metal's d and 0.7 for a metal's p."}, "notes": ["Our DFT code projects the states on free atoms' orbitals, made orthogonal by Löwdin's method, and our own script averages over energy, so counts and shares are approximate.", "A shell's centre is the mean energy of the middle 80% of its filled states, over all its element's atoms, and its marks are the means around their 10% and 90% points. Its count includes its share of the bonds, so a formally empty shell has one too.", "Energies are from the Fermi level, and states are counted down to −12 eV, or −17 for Hf 5d and Zr 4d. A shell may have gaps between its marks, so its centre is a mean and needn't be a level. Weight in a distant band can pull a mark far out, and the centre too.", "Densities of states are of both spins, and are converged to about 5%, except beside narrow peaks and in dips. Those at the Fermi level are averaged over about 0.1 eV, so beside a steep edge they take in its tail.", "The rest of the states lies in shells that aren't named, such as most elements' outer s, or in no orbital, as between the atoms. Most metals' empty p shells aren't projected on, so their neighbours' counts and shares take in part of that weight.", "These states are calculated without spin–orbit coupling, which would split Hf 5d."], "values": {"filled_shells": {"Hf 5d": {"electrons_per_atom": 2.9, "centre_eV": -2.88, "lower_mark_eV": -4.7, "upper_mark_eV": -0.4}, "Zr 4d": {"electrons_per_atom": 3.1, "centre_eV": -2.81, "lower_mark_eV": -4.8, "upper_mark_eV": -0.4}, "Ni 3d": {"electrons_per_atom": 8.8, "centre_eV": -2.16, "lower_mark_eV": -3.3, "upper_mark_eV": -1.0}, "Rh 4d": {"electrons_per_atom": 8.3, "centre_eV": -3.45, "lower_mark_eV": -4.6, "upper_mark_eV": -1.6}}, "states_at_the_fermi_level_per_eV_per_atom": 0.86, "mean_states_per_eV_per_atom_in_ranges_from_the_fermi_level": {"−1.5 to 0 eV": 0.63, "−0.3 to 0 eV": 0.83, "0 to 0.3 eV": 0.95, "0 to 1.5 eV": 1.11}, "shares_at_the_fermi_level_percent": {"Zr 4d": 28, "Hf 5d": 24, "Ni 3d": 19, "Rh 4d": 14, "the rest": 14}, "states_at_the_fermi_level_per_eV_per_atom_of_its_element": {"Hf 5d": 0.85, "Zr 4d": 0.98, "Ni 3d": 0.67, "Rh 4d": 0.47}}, "structure": {"cell": {"a": 6.457}, "sites": [["Hf", "4a", 0, 0, 0], ["Zr", "4b", 0.5, 0.5, 0.5], ["Ni", "4c", 0.25, 0.25, 0.25], ["Rh", "4d", 0.75, 0.75, 0.75]], "relaxed_in": "r²SCAN", "starting_structure": "a calculated one from the Alexandria database"}, "ground_state": {"method": "r²SCAN", "program": "our DFT code", "energy_above_hull_meV_per_atom": 123, "magnetic_order": "none"}, "notes_on_the_results": {"notes": ["Within 1.5 eV of the Fermi level the density of states, per eV and atom and averaged over about 0.1 eV, is highest (1.42) at +1.15 eV. Within 1.5 eV of the Fermi level it is lowest (0.28) at −1.20 eV."]}, "run_times": {"this_property": ["Our DFT code, r²SCAN single point with density of states (4 atoms, 10×10×10 k-mesh, 18×18×18 k-mesh for the density of states): 18 s on 4 vCPUs (AMD EPYC)."]}}